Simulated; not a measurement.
{"formula": "Ba4Ge3S9Cl2", "space_group": "P6_3", "property": "relaxed structure and ground state", "method": {"name": "r²SCAN-L", "program": "VASP 6.6.1", "in_general": "The crystal is relaxed with density functional theory in VASP, a plane-wave PAW code, using r²SCAN-L, a meta-GGA functional that takes the density's Laplacian in place of the orbitals' kinetic energy, with spin. DFT starts from a learned potential's guess (PET-MAD or PET-OMat) where that lies near the starting structure, and from the starting structure too where the guess goes far. A few collinear magnetic orders are tried wherever a moment survives, and the relaxation keeps the starting symmetry unless such an order lowers it. All this is at 0 K, for perfectly ordered crystals, without zero-point energy, spin–orbit coupling, a Hubbard U or long-range dispersion forces. VASP gives the energies, forces and stresses, and our own optimiser moves the atoms and the cell, with the stress corrected for the finite cutoff. With moments it converges badly in VASP at these settings. In our tests on 16 small magnets a tenth of its runs failed, and only four crystals had a result after four or more hours on 16 CPUs. Four elements that it doesn't take here converged in it to energies that seem too low by over 0.1 eV per atom, and a compound could do the same.", "caveats": ["In our tests this functional took one or more elements, which it isn't run on, to energies that seem too low by over 0.1 eV per atom. A compound could do the same."]}, "structure": {"cell": {"a": 9.865, "c": 12.114}, "sites": [["Ba", "2b", "1/3", "2/3", 0], ["Ba", "6c", 0.0779, 0.3293, 0.6821], ["Ge", "6c", 0.1148, 0.4478, 0.3486], ["S", "6c", 0.0693, 0.7474, 0.9383], ["S", "6c", 0.0833, 0.4236, 0.1708], ["S", "6c", 0.1167, 0.6662, 0.4111], ["Cl", "2a", 0, 0, 0.2163], ["Cl", "2b", "1/3", "2/3", 0.7403]], "relaxed_in": "r²SCAN-L", "starting_structure": "a measured one from the Crystallography Open Database", "before_relaxation": {"space_group": "P6_3", "cell": {"a": 9.82, "c": 12.054}, "sites": [["Ba", "2b", "1/3", "2/3", 0], ["Ba", "6c", 0.0785, 0.329, 0.6831], ["Ge", "6c", 0.1159, 0.4481, 0.3511], ["S", "6c", 0.0699, 0.7499, 0.9385], ["S", "6c", 0.0866, 0.4256, 0.173], ["S", "6c", 0.1166, 0.6652, 0.4149], ["Cl", "2a", 0, 0, 0.2071], ["Cl", "2b", "1/3", "2/3", 0.7396]]}}, "values": {"volume_Å3_per_atom": 28.36, "density_g_per_cm3": 3.67, "formation_energy_eV_per_atom": -1.559, "band_gap_eV": 2.8, "least_direct_gap_eV": 2.85, "magnetic_order": "none"}, "measured": ["Measured at an unlisted temperature: a = 9.820 Å and c = 12.054 Å (Liu et al., Dalton Transactions, 2017; COD 7041862). The relaxed volume is 1.4% larger. In the measured cell, the relaxed fractional coordinates put every atom within 0.13 Å of its measured place."], "notes_on_the_results": {"notes": ["Relaxed Ba₄Ge₃S₉Cl₂: space group P6_3, 36 atoms in the primitive cell, 28.36 Å³ per atom, 3.67 g/cm³", "Neighbours: Ba1 has 1 Cl at 3.15 Å and 6 S (3 at 3.17 and 3 at 3.19 Å). Ba2 has 2 Cl at 2.97 and 3.09 Å and 7 S at 3.21 to 3.94 Å [1 more S at 4.55 Å]. Ge has 4 S (2 at 2.17, 1 at 2.27 and 1 at 2.28 Å) [GeS₄ tetrahedron, angles 102 to 114°]. S1 has 1 Ge at 2.17 Å and 3 Ba (1 at 3.17, 1 at 3.21 and 1 at 3.57 Å). S2 has 1 Ge at 2.17 Å and 4 Ba at 3.19 to 3.59 Å. S3 has 2 Ge at 2.27 and 2.28 Å (110° apart) and 2 Ba at 3.39 and 3.94 Å. Cl1 has 3 Ba at 2.97 Å. Cl2 has 4 Ba (3 at 3.09 and 1 at 3.15 Å). The shortest Ge–Ge distance is 3.74 Å.", "Formation energy: −1.559 eV per atom, from bcc Ba (space group Im-3m), Ge (space group Fd-3m), orthorhombic S₈ (space group Fddd) and Cl₂ molecules.", "Magnetism: no moments survive from a start with parallel spins.", "Band gap (r²SCAN-L): 2.80 eV, indirect, from M to Γ. The least direct gap is 2.85 eV, at Γ."]}, "run_times": {"this_calculation": ["The learned potential PET-MAD, first guess at the structure, which DFT may not use (36 atoms): 14 s on 4 vCPUs (AMD EPYC).", "VASP, r²SCAN-L single point, 2 runs (36 atoms): 11 min (2×2×2 k-mesh, spin-polarised, light settings) and 15 min (3×3×3 k-mesh) on 16 vCPUs (AMD EPYC).", "The learned potential PET-OMat, finite-difference Hessian to precondition DFT's relaxation (36 atoms): 12 s on 4 vCPUs (AMD EPYC).", "VASP, r²SCAN-L relaxation (36 atoms, 2×2×2 k-mesh, 3 steps): 24 min on 16 vCPUs (AMD EPYC).", "VASP, r²SCAN-L single point with band energies (36 atoms, 18 k-points, bands at 61 k-points): 56 min on 16 vCPUs (AMD EPYC).", "Together these used 28 vCPU-hours."]}}